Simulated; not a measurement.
{"step": "WO2Cl* → WOCl* + O*", "face": "tetragonal WSi₂(112)", "about": "Part of a network of reactions for the thermal atomic layer deposition of WSi2 on itself. The slab was cut from the crystal at rev-vdW-DF2's lattice (a = 3.226, c = 7.858 Å), and is 8.4 Å thick, with its lowest 57% of atoms held and Si outermost. In rev-vdW-DF2 it had the lowest surface energy of 19 endings of 9 low-index faces that aren't polar, each in its smallest cell, at chemical potentials midway between those of the film's equilibria with its two neighbouring solids. In rev-vdW-DF2's tests of this slab with Cl, CO and an adatom, a finer k-mesh than the energies' moved an energy of adsorption by up to 0.005 eV (0.3%), a wider cell (where the site was the same) by 0.04 eV (2.4%), and more held layers by 0.09 eV (5.5%), where the percentages are of those energies' mean size. Its outer atoms shift off their symmetric places, in patterns that lie within 0.02 eV a cell of one another. The film is taken to be this form of the crystal, though it may grow in another, or be amorphous.", "method": "Plane-wave PAW DFT in our DFT code. rev-vdW-DF2 made the structures and vibrations, from starts that learned potentials proposed, and r²SCAN+rVV10, optB88-vdW and RPBE are single points on those structures. optB88-vdW is close kin to rev-vdW-DF2, so their agreement shows little, and RPBE has no dispersion, so it binds large fragments too weakly. A star marks what is adsorbed. Each fragment is alone in its cell on a clean face, where a film that grows is crowded and rough. Energies are electronic, with no zero-point energy unless they say so. The slab is W24Si60, with its lowest 48 atoms held, in a cell of 1.24 nm² by 25 Å, with a dipole correction. Its k-mesh is 2×2 shifted for structures and 3×3 for energies, which are extrapolated from a Gaussian smearing of 0.2 eV. Each energy had a search for lower electronic states. rev-vdW-DF2's also tested for a magnet, and the other methods have spin only where it found one. Wavenumbers are with the slab held still, so by the reduced mass the stretch of a bond to one of its atoms is too low, by up to about half where that atom is much the lighter. Reactants and products are each at their lowest found, and apart, from runs that aren't among those timed here. Atoms count as bonded within 1.22 times the sum of their covalent radii plus 0.1 Å, and hollows of different stacking aren't told apart.", "search": "The learned potential PET-MAD began 18 scans and 40 guesses with the bonds half made, and refined the lowest, which it also tried at 24 other places. Another learned potential climbed from 32 copies of the lowest tops. DFT tried 2 of the lowest paths, and a lower one may exist. Moves between sites and conformers are taken to be faster than the step. One calculator jumped between all these structures, which is the likely cause of any warning on its trajectory's energy.", "known_errors": ["Against 15 barriers of small molecules on Ru, Rh, Ir and NiAl, derived from measurements (three are those of functionals that match molecular beams, one of them RPBE), the mean absolute error was 0.41 eV (46% of the mean size) in rev-vdW-DF2, 0.50 (55%) in r²SCAN+rVV10, 0.35 (39%) in optB88-vdW and 0.16 (18%) in RPBE. On average rev-vdW-DF2 put the 7 from the gas 0.56 eV (77%) too low, the 5 splittings on the surface 0.29 eV (31%) too low and the 3 recombinations 0.28 eV (22%) too high. In rev-vdW-DF2, 29 differences between them of over 0.2 eV (0.87 on average) were 58% off, and 86% had the right sign. So rev-vdW-DF2 missed our pass mark (0.2 eV and 25%, with differences under 50% off and 85% right in sign). RPBE met it. Trends between faces are barely tested. No measured case had a halogen, a precursor or a large ligand, or was on Mo or a silicide.", "In all 26 whole reactions that were checked against tabulated enthalpies (of metal halides, carbonyls and RuO₄), all four methods put the way from the gaseous precursor to the film too far uphill, by a mean 1.6 to 1.9 eV a molecule (47% to 57% of the mean size). Their spread doesn't show this error, and how it's shared among the steps is unknown.", "A random 162 steps were searched again on PET-MAD alone, about three times as hard and from another seed. In rev-vdW-DF2 its top was over 0.1 eV lower (about 14% of a typical barrier) in 24, and that much higher in 11. Only 10 of the lower ones were converged saddles that lead to the products, and those were at most 0.5 eV lower.", "As a test of the program alone, VASP made r²SCAN+rVV10 single points on the same structures for 1099 steps of smaller fragments without spin. Its barriers differed from our DFT code's by a mean 0.004 eV (0.6% of their mean size), and by at most 0.03."], "outcome": "The top is a saddle that was converged on DFT's forces, with a negative curvature along its mode. DFT relaxations from its two sides gave the structures before and after it. Those could stop at 0.05 eV/Å, so either may be a shelf and no true minimum.", "top_above_the_reactants_eV": {"rev-vdW-DF2": 1.12, "r²SCAN+rVV10": 1.34, "optB88-vdW": 1.1, "RPBE": 1.24, "range": "0.24 eV, 20% of their mean size (0.24 eV without RPBE)"}, "reaction_energy_eV": {"rev-vdW-DF2": 0.05, "r²SCAN+rVV10": -0.05, "optB88-vdW": 0.03, "RPBE": 0.09, "range": "0.14 eV, of values near zero (0.10 eV without RPBE)", "signs": "differ"}, "rates": {"about": "By transition-state theory, at kT/h over the highest in free energy of the top and the two sides, with no tunnelling, diffusion or count of equivalent paths. Where two fragments meet, a constant is per site, and is to be multiplied by both coverages. The adsorbate's atoms vibrate harmonically on a rigid slab, with imaginary modes and those under 50 cm⁻¹ raised to that, which understates the entropy of what is loosely bound.", "°C": [200, 300, 400], "forward": {"rev-vdW-DF2_zero_point_change_to_the_top_eV": -0.03, "rev-vdW-DF2_prefactor_over_the_top_at_300_°C_per_s": "4.5e+12", "log10_rate_constant_per_s": {"rev-vdW-DF2": [1.0, 3.1, 4.5], "r²SCAN+rVV10": [-1.3, 1.2, 2.9], "optB88-vdW": [1.2, 3.3, 4.7], "RPBE": [-0.3, 2.0, 3.6], "range": [2.5, 2.1, 1.8], "range_without_RPBE": [2.5, 2.1, 1.8]}}, "backward": {"rev-vdW-DF2_zero_point_change_to_the_top_eV": -0.03, "rev-vdW-DF2_prefactor_over_the_top_at_300_°C_per_s": "4.1e+12", "log10_rate_constant_per_s": {"rev-vdW-DF2": [1.5, 3.4, 4.8], "r²SCAN+rVV10": [-1.9, 0.6, 2.5], "optB88-vdW": [1.5, 3.4, 4.8], "RPBE": [0.6, 2.7, 4.2], "range": [3.4, 2.8, 2.3], "range_without_RPBE": [3.4, 2.8, 2.3]}}}, "in_rev-vdW-DF2": {"apart": {"WO2Cl*": "W to 5 Si and 2 W; O to 1 Si (×2)", "WOCl*": "W to 5 Si and 2 W; O to 1 Si", "O*": "O to 2 Si"}, "along_the_path": {"before": {"eV_against_the_top_on_the_structures_mesh": -0.14, "parting_W1–O3_Å": 2.08, "bonded": "W to 5 Si and 2 W; O to 1 Si and 1 W; O to 1 Si"}, "top": {"eV_against_the_top_on_the_structures_mesh": 0.0, "parting_W1–O3_Å": 2.33, "bonded": "W to 5 Si and 2 W; O to 2 Si and 1 W; O to 1 Si"}, "after": {"eV_against_the_top_on_the_structures_mesh": -0.34, "parting_W1–O3_Å": 3.11, "bonded": "W to 5 Si and 2 W; O to 2 Si and 1 W; O to 1 Si"}}, "at_the_top": {"bonds_to_the_slab_Å": {"W1–Si(s)": [2.54, 2.64, 2.71, 2.77, 2.82], "W1–W(s)": [3.05, 3.37], "O3–Si(s)": [1.77, 2.0], "O3–W(s)": [2.19], "O4–Si(s)": [1.71]}, "own_bonds_Å": {"W1–Cl2": 2.31, "W1–O3": 2.33, "W1–O4": 1.93}, "bader_charge_e": -2.12, "bader_charges_e": {"W1": 1.15, "Cl2": -0.51, "O3": -1.47, "O4": -1.29}, "work_function_eV": {"clean": 4.63, "with_it": 5.03}, "d_band_centre_of_the_bonded_atoms_when_clean_eV": -0.31, "largest_move_of_a_slab_atom_Å": 0.55, "wavenumbers_cm-1": "32 70 99 112 135 143 225 341 382 477 518 576", "structure_Å": "W1 0.00 0.00 0.82; Cl2 -0.33 0.80 2.96; O3 0.74 2.17 0.43; O4 0.50 -1.73 1.52; Si(s) 0.08 -0.25 -1.81; W(s) 2.48 -1.05 -1.21; W(s) -0.72 2.16 -1.20; Si(s) 1.99 1.31 -0.47; Si(s) -1.58 -1.84 -0.54; Si(s) 0.93 -2.55 0.08; Si(s) -2.35 0.57 0.05; Si(s) 0.74 4.15 0.12"}}, "doubts": ["Some of these results are doubtful; see the notes after them."], "notes_on_the_results": {"doubts": ["O* moves distant atoms of the slab by up to 0.49 Å, so its energy may include a change of the face itself.", "On a rigid slab the saddle has no imaginary mode, so its lowest one is left out of the rates."]}, "run_times": ["a search for a fragment's poses with the learned potential PET-MAD (88 atoms): 747 s on 16 vCPUs (AMD EPYC).", "a search for a step's saddles with the learned potential PET-MAD (88 atoms): 2,165 s on 16 vCPUs (AMD EPYC).", "rev-vdW-DF2 search for a saddle and its ends in our DFT code, with the learned potential PET-MAD choosing the steps (88 atoms): 801 s on 16 vCPUs (AMD EPYC).", "rev-vdW-DF2 relaxation of a slab in our DFT code (84 atoms): 26 s on 16 vCPUs (AMD EPYC).", "rev-vdW-DF2 single point on a slab in our DFT code, with a search for lower electronic states, 3 runs (84 to 88 atoms): 16 to 309 s each on 16 vCPUs (AMD EPYC).", "r²SCAN+rVV10 single point on a slab in our DFT code, with a search for lower electronic states, 2 runs (84 to 88 atoms): 82 to 105 s each on 16 vCPUs (AMD EPYC).", "optB88-vdW single point on a slab in our DFT code, with a search for lower electronic states, 2 runs (84 to 88 atoms): 29 to 59 s each on 16 vCPUs (AMD EPYC).", "RPBE single point on a slab in our DFT code, with a search for lower electronic states, 2 runs (84 to 88 atoms): 19 to 49 s each on 16 vCPUs (AMD EPYC).", "searches for saddles and their ends with a learned potential, and not DFT (88 atoms): 27 s on one shared H100.", "rev-vdW-DF2 force constants of an adsorbate by finite differences in our DFT code (88 atoms): 337 s on 16 vCPUs (AMD EPYC)."]}